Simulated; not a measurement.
{"formula": "HgCdSeS", "space_group": "R3m", "property": "self-trapping of a carrier as a small polaron", "of": {"carrier": "electron"}, "method": {"name": "r²SCAN+rVV10 supercell at one k-point, searched from several distortions in PBEsol, with the carrier's self-interaction avoided by taking its energy from an orbital of the distorted, neutral cell and its forces from a run with a twentieth of it", "program": "VASP 6.6.1, with our DFT code for the permittivities", "known_error": "In 34 cases in oxides and halides, of which only three were free holes, it agreed with measurement on whether a carrier traps itself."}, "notes": ["A starting distortion around a single atom was calculated for Hg and Cd, and for no other element.", "The values leave out spin–orbit coupling.", "The remaining notes are on the crystal's structure and ground state.", "The ground state's two gaps alone don't show whether spin–orbit coupling has inverted the bands."], "caution": "The crystal's structure or ground state is in some doubt; see the notes after the results.", "structure": {"cell": {"a": 4.239, "c": 20.782}, "sites": [["Hg", "3a", 0, 0, 0], ["Cd", "3a", 0, 0, 0.4917], ["Se", "3a", 0, 0, 0.6192], ["S", "3a", 0, 0, 0.1227]], "relaxed_in": "r²SCAN+rVV10", "starting_structure": "a calculated one from the Alexandria database"}, "values": {"trapping_energy_eV": 0.0}, "ground_state": {"method": "r²SCAN+rVV10", "program": "our DFT code", "energy_above_hull_meV_per_atom": 37, "magnetic_order": "none"}, "notes_on_the_results": {"notes": ["The supercell has 48 atoms, and its images lie 11.2 Å apart. In that cell, at one mean-value k-point, away from Γ, VASP relaxed three starting distortions with PBEsol, in which none bound the electron, and then the likeliest of them with r²SCAN+rVV10. In r²SCAN+rVV10, at that k-point, the undistorted cell's lowest empty orbital is 36% on Se, 25% on Hg, 23% on S and 16% on Cd, counting only what lies within spheres about the atoms, which would miss much of it if it is s-like.", "No self-trapped electron was found. From the likeliest starting structure it spread too far to count as localised in both functionals, even when the forces that it exerts on the atoms were artificially increased. So the trapping energy is given as 0. A large polaron, wider than the cell, isn't ruled out.", "The remaining notes are on the crystal's structure and ground state.", "In r²SCAN+rVV10, a gap as narrow as this crystal's is often half the real one, or less."]}, "run_times": {"this_property": ["Our DFT code, r²SCAN single point, 2 runs (4 atoms): 6 s (108 k-points) and 12 s (392 k-points) on 4 vCPUs (AMD EPYC).", "Our DFT code, r²SCAN single point with band energies, 4 runs (4 atoms, 242 k-points): from 7 s (bands at 12 k-points) to 20 s (bands at 150 k-points) on 4 vCPUs (AMD EPYC), summing to 45 s.", "Our DFT code, r²SCAN DFPT permittivity and Born charges with their ground state (4 atoms, 108 k-points): 4.6 min on 4 vCPUs (Intel Xeon Platinum 8259CL).", "Our DFT code, r²SCAN DFPT Γ-point phonons with their ground state (4 atoms, 108 k-points): 3.9 min on 4 vCPUs (Intel Xeon 6975P-C)."]}}